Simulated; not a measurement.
{"formula": "Cu3VS4", "space_group": "P-43m", "property": "point defect", "of": {"defect": "interstitial H"}, "method": {"name": "DD-RSH-CAM supercell at one k-point, with the atoms held where r²SCAN left them after a search in PBEsol, and corrected for its size", "program": "Our DFT code for the hybrid's energies, with VASP 6.6.1 for the search and the defect's orbitals, our DFT code for the band gap and the permittivities, and pydefect 0.10.1 for the correction", "known_error": "This sort of defect wasn't checked systematically, but donors' levels deeper than 0.1 eV were 0.4 eV from measured ones on average, and anion vacancies' 0.2 eV. Those checks against measurement, and any on this hybrid's levels in the notes, took its energies from VASP, and weren't repeated with our DFT code's, which are used here."}, "notes": ["Charges from +1 to −1 were calculated, in a supercell of 64 atoms whose images lie 10.8 Å apart. There, at one mean-value k-point, away from Γ, VASP relaxed ten defect structures with PBEsol, and then, with r²SCAN, the best at each charge that the defect held. A relaxation stops, often at its first step in the second functional, once it is predicted to gain under 4 meV more in the first or 8 meV in the second, and that gain is counted. One that runs out of steps may have up to 50 meV left. The size correction (after Kumagai and Oba) uses a static permittivity of 7.2.", "Only its likeliest places were calculated, so a lower one may have been missed. Only the nearest neighbours are listed, so longer bonds may be left out.", "The remaining notes are on the crystal's structure and ground state.", "r²SCAN puts Cu's and Ag's filled d levels too high, so such a compound's gap is typically 0.6 to 1.1 eV too narrow, and can close."], "caution": "Some of these results are doubtful; see the notes after them.", "structure": {"cell": {"a": 5.375}, "sites": [["Cu", "3c", 0, 0.5, 0.5], ["V", "1b", 0.5, 0.5, 0.5], ["S", "4e", 0.2632, 0.2632, 0.2632]], "relaxed_in": "r²SCAN", "starting_structure": "a measured one from the Crystallography Open Database"}, "values": {"host_band_gap_eV": 2.66, "stable_charges": [1, 0], "transition_levels": [{"charges": "+1/0", "above_valence_band_eV": 0.27, "below_conduction_band_eV": 2.39}]}, "ground_state": {"method": "r²SCAN", "program": "our DFT code", "energy_above_hull_meV_per_atom": 0, "magnetic_order": "none"}, "notes_on_the_results": {"notes": ["VASP then ran DD-RSH-CAM on three of the defect's structures and on the perfect cell, with the atoms held. Those are the states that were stable in r²SCAN or might become so, and the hybrid hasn't tested any other charge. The valence-band top is the perfect cell's highest level, moved by r²SCAN's step from its k-point to the true top, and the gap of 2.7 eV is DD-RSH-CAM's by our DFT code. DD-RSH-CAM's share of exact exchange falls from 100% at short range to 15% at long range, which is the inverse of the crystal's electronic permittivity, and is half way between at 0.4 Å. Where a band edge is made of d levels whose shell isn't full, DD-RSH-CAM's gap can be far too wide: by 1 to 3 eV in the monoxides from MnO to NiO (Liu et al., 2020, J. Phys.: Condens. Matter 32, 015502). In our tests it is 0.7 eV too wide in TiO₂, whose shell is empty, and in LiCoO₂, whose cobalt has no moment, it is 6.5 eV where HSE06 gives 4.2. In our tests DD-RSH-CAM gives Cu₂O its measured gap, but makes those of CuCl, CuBr and CuI 0.5 to 0.8 eV too wide. Our DFT code then ran each of VASP's DD-RSH-CAM supercells again, with its own PAW files, starting from VASP's spins, and sought no other spin. The hybrid's energies and forces, the potentials for its size corrections and the perfect cell's levels are all our DFT code's. VASP's runs give only the shapes and heights of the defect's orbitals, which decide whether a state counts, and the atoms' shares of the spin.", "As the Fermi level rises through the gap, the defect's charge goes from +1 to 0. (+1/0) lies 0.27 eV above the valence-band top and 2.39 eV below the conduction-band bottom. No negative state was found to be stable in the gap.", "Counting from the valence-band top, the study from r²SCAN's energies, in HSE06's gap of 2.0 eV, has (+1/0) at 0.90 eV; (0/−1) at 1.98 eV. That puts (+1/0) 1.14 eV and (0/−1) 0.05 eV below HSE06's conduction-band bottom.", "At a charge of +1, it has 1 S at 1.37 Å. At a charge of 0, with one unpaired electron and 83% of the atoms' spin on one V, it has 1 S at 1.34 Å.", "At a charge of 0, DD-RSH-CAM leaves a force of 0.8 eV/Å, net of any in the perfect cell, on an atom, so that state might gain up to some tenths of an eV by relaxing."]}, "run_times": {"this_property": ["Our DFT code, r²SCAN DFPT permittivity and Born charges with their ground state (8 atoms, 5×5×5 k-mesh, further k-points of its own for the field's response): 15 s on 4 vCPUs (AMD EPYC).", "Our DFT code, RPA@r²SCAN dielectric matrix at one q-point with its ground state (8 atoms, 4 k-points, 648 empty bands, 150 eV screening cutoff): 11 s on 16 vCPUs (AMD EPYC).", "Our DFT code, DD-RSH-CAM single point (8 atoms, 5×5×5 k-mesh): 27 s on 16 vCPUs (AMD EPYC).", "Our DFT code, DD-RSH-CAM's screened stand-in single point with band energies (8 atoms, 5×5×5 k-mesh, bands at 4 k-points): 74 s on 16 vCPUs (AMD EPYC).", "Our DFT code, r²SCAN single point (8 atoms, 54 k-points): 7 s on 4 vCPUs (AMD EPYC).", "Our DFT code, HSE06 single point with band energies (8 atoms, 5×5×5 k-mesh, bands at 4 k-points): 64 s on 16 vCPUs (AMD EPYC).", "Our DFT code, r²SCAN single point with band energies (8 atoms, 128 k-points, bands at 4 k-points): 7 s on 4 vCPUs (AMD EPYC).", "Our DFT code, r²SCAN DFPT Γ-point phonons, permittivity and Born charges with their ground state (8 atoms, 5×5×5 k-mesh, further k-points of its own for the field's response): 19 s on 16 vCPUs (AMD EPYC).", "pydefect, finite-size charge corrections, 14 runs: 2 to 3 s each on 4 vCPUs, summing to 36 s.", "Our DFT code, DD-RSH-CAM single point of a supercell, 4 runs (1 k-point): from 7.7 min (65 atoms) to 23 min (65 atoms, spin-polarised) on 4 vCPUs (Intel Xeon), summing to 49 min.", "Its runs, timed or not, include those on the perfect crystal, and the semilocal search for the defect's structures."]}}